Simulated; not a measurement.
{"formula": "Cd2PdF8", "space_group": "C2/m", "property": "refractive index and optical absorption", "method": {"name": "r²SCAN by independent particles, moved to HSE06's gap, without excitons, local fields, phonons or spin–orbit coupling", "program": "dft", "known_error": "In our tests on 54 crystals with direct gaps over 1.2 eV, it missed the refractive index measured below the gap by 3% on average, while Abbe numbers were about a quarter too high, and absorption near the edge was often only half the measured."}, "notes": ["If this gap lies between the filled and the empty d levels of Pd, excitations within that shell can absorb light far below it.", "The onsets share the error of HSE06's gap. We have no test on such crystals, and in our tests on nine compounds of Pd, Pt or Ir without moments, none an oxide, fluoride or chloride, HSE06 missed the measured gap by 0.3 eV on average, either way.", "The remaining notes are on the crystal's structure and ground state.", "In our tests on compounds of Rh, Ir, Pd, Pt or Au with oxygen or a halogen, the gap in r²SCAN was typically 30 to 50% narrower than HSE06's, which may itself be too wide."], "structure": {"cell": {"a": 9.502, "b": 7.173, "c": 4.421, "beta": 98.71}, "sites": [["Cd", "4i", 0.3541, 0, 0.1892], ["Pd", "2a", 0, 0, 0], ["F", "4i", 0.1429, 0, 0.3531], ["F", "4i", 0.4081, 0, 0.7127], ["F", "8j", 0.1213, 0.1844, 0.8583]], "relaxed_in": "r²SCAN", "starting_structure": "a calculated one from the Alexandria database"}, "values": {"refractive_index_at_long_wavelengths": 1.73, "electronic_permittivity": 2.98, "refractive_index_at_589_nm": 1.77, "refractive_index_at_589_nm_by_polarisation": {"at 4° from c": 1.71, "along b": 1.77, "nearly perpendicular to the bc plane": 1.82}, "birefringence_at_long_wavelengths": 0.096, "birefringence_at_589_nm": 0.107, "abbe_number": 25, "onset_of_direct_absorption_at_1_per_μm_eV": 4.21, "onset_above_band_gap_eV": 0.14, "onset_of_direct_absorption_at_10_per_μm_eV": 4.54, "direct_absorption_at_589_nm_per_μm": 0, "efficiency_of_an_ideal_solar_cell_0.5_μm_thick_by_direct_absorption_percent": 0.0}, "ground_state": {"method": "r²SCAN", "program": "dft", "energy_above_hull_meV_per_atom": 41, "magnetic_order": "none"}, "notes_on_the_results": {"notes": ["Every transition is moved up by 1.63 eV, which makes the least direct gap 4.10 eV, as in HSE06. The band gap in HSE06 is 4.07 eV, and without phonons nothing is absorbed between the two.", "The transition across r²SCAN's least direct gap, at Γ, is forbidden or nearly so: its Kane energy 2|p|²/m is under 0.01 eV. The first transition at that point whose mean Kane energy is 1 eV or more lies 2.00 eV higher.", "Some polarisation reaches 1 per μm at 4.19 eV, and at 4.34 eV all of them do, a spread of 0.15 eV. The first polarisation lies at 8° from a and the last nearly perpendicular to the ab plane, 88° apart.", "Up to 11 eV, the mean ε₂, smoothed by 0.1 eV, has peaks of 1.1 at 4.7 eV, 2.5 at 5.5 eV, 3.0 at 6.4 eV and 5.1 at 7.6 eV."]}, "run_times": {"this_property": ["HSE06 single point with band energies (11 atoms, 75 k-points, bands at 7 k-points): 32 s on 16 vCPUs (Intel Xeon).", "r²SCAN single point with independent-particle optics (11 atoms, 120 k-points, 60-point k-mesh for the optics, 95 bands, k·p interpolation between the k-points): 51 s on 4 vCPUs (Intel Xeon).", "r²SCAN single point with independent-particle optics (11 atoms, 120 k-points, 1 k-point for the optics, 22 empty bands): 19 s on 4 vCPUs (Intel Xeon).", "Together these used 13 vCPU-minutes."]}}